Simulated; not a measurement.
{"subject": "Segregation of Ni in place of Al to the (112)[1-10] symmetric tilt boundary of CuAl2 (θ phase)", "series": ["Guests in place of Al at the (112)[1-10] symmetric tilt boundary of CuAl2 (θ phase), in which the guest changes", "Ni in place of Al at the grain boundaries of CuAl2 (θ phase), in which the boundary changes"], "method": "Plane-wave PAW r²SCAN, at a cutoff of 480 eV, with no spin–orbit coupling, zero-point energy or entropy. The periodic cell has 138 sites and one guest for every 0.83 nm² of the boundary, 9.8 Å from its images. Its size is fixed, and its second boundary, whose atoms are held, is 12.1 Å away. The learned potential PET-MAD proposed forms at the boundary from 124 starts. r²SCAN relaxed 12 of those forms, mostly the likeliest to be lowest. The perfect crystal, in a cell of 96 sites, was searched likewise. Throughout, the perfect crystal included, the guest replaces one Al atom. It may prefer another sort of site, which isn't compared here. A guest beside a vacancy wasn't tried, and a large one may lie lower there. Relaxations ran to 0.015 eV/Å, looser than the program's default, on 6 k-points with a Gaussian smearing of 0.25 eV. Each energy is a single point on 31 k-points, at a smearing of 0.15 eV, with a search for lower electronic states, extrapolated to no smearing. In those the program solves a few k-points and interpolates to the rest, which isn't its default, and the search's trials take a coarser mesh. The other cells' meshes are about as dense. The other methods are such single points on r²SCAN's lowest structures, scaled to their own volume of CuAl2: PBEsol (360 eV, lengths × 1.0011) and RPBE (360 eV, lengths × 1.0199). Neighbours are an element's atoms up to 1.25 times as far as its nearest. A Bader charge is left out where the program warned that the basins are ill-defined. A segregation energy is a form's energy less that of the guest's lowest form in the perfect crystal, so a negative one means that the boundary binds it. Whether the guest would dissolve or precipitate isn't tested.", "known_errors": "In our tests on 6 cases in conducting compounds, twice the area moved the lowest segregation energy by 0.03 eV on average (3% of the mean size, and at most 0.05 eV), and the change in the work of separation by 0.02 eV on average (2% of the mean size, and at most 0.03 eV). Harder searches on other potentials found a form over 0.05 eV lower, in the bulk or at the boundary, in 1 of 20 random cases, and on the faces in 1 of 20. The wider cells were of NiAl, RuAl and TiN, the searches were in those, ZrN and TaN, and neither had a silicide or an antisite.", "lab_check": "Too few measurements could be compared to pass or fail our segregation energies in conducting compounds. Against the only one, a loosely measured free energy in NiAl, r²SCAN bound the guest too strongly, by 438% of the measured size.", "clean_boundary": {"method": "r²SCAN", "crystal": "θ phase", "disorientation_deg": 59.03, "energy_J_m2": 0.232, "excess_volume_A": 0.06, "work_of_separation_J_m2": 2.27, "roomiest_hole_radius_A": 2.33, "roomiest_hole_radius_in_the_bulk_A": 1.85, "repeat_in_coincidence_cells": 2, "found_by": "A search of 14,672 trials on interatomic potentials, ranked by the learned PET-MAD, varied the grains' slide, the boundary's number of atoms and its repeat, at the crystal's composition. r²SCAN relaxed the lowest candidates, and this is the lowest of those that ended soundly, or the simplest that ties with it."}, "in_the_perfect_crystal": [{"form": "in place of Al", "r²SCAN": {"site_without_the_guest": {"neighbours": "4 Cu at a mean 2.56 Å and 11 Al at a mean 3.04 Å", "Voronoi_volume_A3": 15.6}, "guest_to_neighbours_A": {"Al": [2.5, 2.65, 2.66, 3.02, 3.02, 3.02, 3.03], "Cu": [2.59, 2.59, 2.59, 2.6]}, "guest_Voronoi_volume_A3": 14.6, "largest_move_of_the_host_A": 0.21, "guest_Bader_charge_e": -0.67}}], "at_the_boundary": [{"form": "in place of Al, 0.5 Å from the plane", "such_places_per_nm2": 1.21, "r²SCAN": {"site_without_the_guest": {"neighbours": "3 Cu at a mean 2.46 Å and 9 Al at a mean 2.89 Å", "Voronoi_volume_A3": 14.9}, "guest_off_that_site_A": 0.7, "guest_to_neighbours_A": {"Al": [2.32, 2.4, 2.49, 2.55, 2.6, 2.68], "Cu": [2.47, 2.5, 2.69]}, "guest_Voronoi_volume_A3": 12.6, "largest_move_of_the_host_A": 0.97, "segregation_energy_eV": -1.05}}, {"form": "in place of Al, 0.7 Å from the plane (the tightest site)", "such_places_per_nm2": 1.21, "r²SCAN": {"site_without_the_guest": {"neighbours": "6 Cu at a mean 2.57 Å and 6 Al at a mean 2.82 Å", "Voronoi_volume_A3": 13.7}, "guest_to_neighbours_A": {"Al": [2.4, 2.4, 2.44, 2.65, 2.8, 2.98], "Cu": [2.48, 2.57, 2.6, 2.62, 2.63, 2.7]}, "guest_Voronoi_volume_A3": 12.2, "largest_move_of_the_host_A": 0.42, "segregation_energy_eV": -1.04}}, {"form": "in place of Al, 0.2 Å from the plane", "such_places_per_nm2": 1.21, "r²SCAN": {"site_without_the_guest": {"neighbours": "5 Cu at a mean 2.62 Å and 6 Al at a mean 2.83 Å", "Voronoi_volume_A3": 15.3}, "guest_to_neighbours_A": {"Al": [2.37, 2.44, 2.45, 2.47, 2.63, 2.67], "Cu": [2.48, 2.56, 2.62, 2.76, 2.79]}, "guest_Voronoi_volume_A3": 12.3, "largest_move_of_the_host_A": 0.98, "guest_Bader_charge_e": -1.94, "segregation_energy_eV": -1.02}}, {"form": "in place of Al, 0.2 Å from the plane", "such_places_per_nm2": 1.21, "r²SCAN": {"site_without_the_guest": {"neighbours": "3 Cu at a mean 2.48 Å and 9 Al at a mean 2.89 Å", "Voronoi_volume_A3": 14.9}, "guest_to_neighbours_A": {"Al": [2.46, 2.52, 2.55, 2.56, 2.63, 2.7, 2.88, 2.93], "Cu": [2.53, 2.56, 2.58]}, "guest_Voronoi_volume_A3": 13.1, "largest_move_of_the_host_A": 0.38, "guest_Bader_charge_e": -1.65, "segregation_energy_eV": -1.0}}, {"form": "in place of Al, 0.7 Å from the plane", "such_places_per_nm2": 1.21, "r²SCAN": {"site_without_the_guest": {"neighbours": "5 Cu at a mean 2.55 Å and 6 Al at a mean 2.80 Å", "Voronoi_volume_A3": 14.5}, "guest_to_neighbours_A": {"Al": [2.4, 2.45, 2.47, 2.66, 2.66, 2.76], "Cu": [2.56, 2.58, 2.65, 2.66, 2.68]}, "guest_Voronoi_volume_A3": 13.0, "largest_move_of_the_host_A": 0.31, "segregation_energy_eV": -0.9}}, {"form": "in place of Al, 1.4 Å from the plane", "such_places_per_nm2": 1.21, "r²SCAN": {"site_without_the_guest": {"neighbours": "4 Cu at a mean 2.46 Å and 9 Al at a mean 2.96 Å", "Voronoi_volume_A3": 14.5}, "guest_off_that_site_A": 0.85, "guest_to_neighbours_A": {"Al": [2.31, 2.45, 2.51, 2.53, 2.67, 2.71], "Cu": [2.46, 2.53, 2.55, 2.66]}, "guest_Voronoi_volume_A3": 13.0, "largest_move_of_the_host_A": 0.33, "guest_Bader_charge_e": -1.94, "segregation_energy_eV": -0.77}}, {"form": "in place of Al, 1.0 Å from the plane (the roomiest site)", "such_places_per_nm2": 1.21, "r²SCAN": {"site_without_the_guest": {"neighbours": "3 Cu at a mean 2.65 Å and 9 Al at a mean 3.03 Å", "Voronoi_volume_A3": 17.6}, "guest_off_that_site_A": 0.46, "guest_to_neighbours_A": {"Al": [2.5, 2.51, 2.53, 2.66, 2.7, 2.74], "Cu": [2.55, 2.64, 2.67]}, "guest_Voronoi_volume_A3": 15.4, "largest_move_of_the_host_A": 0.38, "segregation_energy_eV": -0.36}}], "lowest_form": {"segregation_energy_eV": {"r²SCAN": -1.05, "PBEsol": -1.0, "RPBE": -0.96}, "agreement": "The methods agree on the sign. In r²SCAN, PBEsol and RPBE the boundary binds the guest. They span 0.09 eV, or 9% of the largest."}, "cohesion": {"method": "The cell is parted at the weakest cut that was found for the clean boundary (others may be as weak) by 13 Å of vacuum, with a dipole correction, and relaxed. The change in the work of separation is the guest's energy on the faces less that in its lowest form at the boundary (Rice and Wang's measure), so a positive one strengthens it and a negative one embrittles it. This is ideal brittle parting, with no plasticity, and it matters only as far as the guest gathers there. r²SCAN relaxed 6 of the potential's forms on the faces.", "lab_check": "Too few measurements could be compared to pass or fail our changes to cohesion in conducting compounds. r²SCAN had the right sign for 0 of 2 guests that mechanical tests find to strengthen NiAl's boundaries, or for 2 of 2 with the guest left where the cut finds it. No other compound was checked.", "doubts": ["Some of these results are doubtful; see the notes after them."], "with_the_guest_in_its_lowest_form_on_or_just_under_either_face": {"form": "in place of Al, 2.6 Å beneath the outermost plane of a face", "r²SCAN": {"site_without_the_guest": {"neighbours": "4 Cu at a mean 2.51 Å and 7 Al at a mean 2.74 Å", "Voronoi_volume_A3": 13.7}, "guest_off_that_site_A": 0.62, "guest_to_neighbours_A": {"Al": [2.27, 2.38, 2.4, 2.48, 2.57, 2.6, 2.68], "Cu": [2.44, 2.5, 2.86]}, "guest_Voronoi_volume_A3": 11.9, "largest_move_of_the_host_A": 0.97, "change_in_work_function_eV": 0.04, "segregation_energy_eV": -1.27}, "change_in_work_of_separation_eV_per_guest": {"r²SCAN": -0.21, "PBEsol": -0.25, "RPBE": -0.22}, "at_this_coverage": {"r²SCAN": {"J_m2": -0.04, "percent_of_the_clean_work": -1.8}}, "agreement": "The methods agree on the sign. In r²SCAN, PBEsol and RPBE it lowers the work of separation of the boundary. They span 0.04 eV, or 16% of the largest."}, "with_the_guest_left_where_that_cut_finds_it": {"form": "in place of Al, 1.6 Å beneath the outermost plane of a face, though open to the vacuum", "r²SCAN": {"site_without_the_guest": {"neighbours": "3 Cu at a mean 2.46 Å and 9 Al at a mean 2.95 Å", "Voronoi_volume_A3": 17.5}, "guest_off_that_site_A": 0.53, "guest_to_neighbours_A": {"Al": [2.41, 2.43, 2.47, 2.49, 2.5], "Cu": [2.49, 2.5, 2.5]}, "largest_move_of_the_host_A": 0.66, "change_in_work_function_eV": -0.07, "segregation_energy_eV": -0.56}, "change_in_work_of_separation_eV_per_guest": {"r²SCAN": 0.5, "PBEsol": 0.38, "RPBE": 0.35}, "at_this_coverage": {"r²SCAN": {"J_m2": 0.1, "percent_of_the_clean_work": 4.3}}, "agreement": "The methods agree on the sign. In r²SCAN, PBEsol and RPBE it raises the work of this parting, which isn't the easiest. They span 0.15 eV, or 30% of the largest."}, "notes_on_the_results": {"doubts": ["Relaxed again without the guest, the host of the lowest form on the faces ends in another form, 0.10 eV below the clean parted cell in r²SCAN. The guest's energies there count from that host. If it takes that form only once the guest has gone, they're too high by as much.", "Relaxed again without the guest, the host of the form that the cut leaves ends in another form, 0.73 eV below the clean parted cell in r²SCAN. The guest's energies there count from that host. If it takes that form only once the guest has gone, they're too high by as much.", "So its faces are metastable, and the value of a guest that disturbs them is unsure by up to about 0.7 eV."]}}, "structure": {"about": "The lowest form at the boundary, relaxed in r²SCAN, in Å, from the guest outwards. The boundary is normal to z.", "cell": [[8.487, 4.875, 0.0], [0.0, 9.75, 0.0], [0.0, 0.0, 24.134]], "atoms": "Ni 0.00 0.00 0.00; Al 0.29 -0.12 -2.30; Al 0.36 2.31 -0.54; Cu -2.30 -0.33 0.82; Al 2.34 -0.40 0.75; Cu 0.17 -1.44 2.04; Al 0.78 1.07 2.18; Al 0.21 -2.55 -0.44; Al -2.13 0.99 -1.28; Cu -1.81 -1.43 -1.38; Al -1.79 2.12 1.39; Cu 2.32 -1.49 -1.43; Al 3.16 0.96 -1.56; Al -1.93 -0.17 3.15; Al -1.99 -2.72 1.69; Cu 2.40 -2.87 0.87; Cu -1.89 -0.20 -3.55; Cu 0.18 3.46 2.09; Cu -1.89 3.46 -1.39; Cu 0.21 -0.25 4.29; Cu 2.40 -0.27 -3.57; Al -1.09 2.22 -3.57; Cu 2.42 3.38 -1.41; Al -3.99 -1.99 -0.15; Al 1.61 2.20 -3.54; Al 3.59 1.12 2.43; Al 2.27 -1.53 3.55; Al 0.70 -3.84 2.30; Al -1.05 -2.61 -3.60; Al 1.61 -2.68 -3.57; Al -2.51 -3.78 -1.67; Al -0.61 2.21 4.29; Al 2.27 4.22 0.87; Cu -4.11 -1.44 2.22; Al -0.96 -4.93 0.38; Al 0.25 -0.32 -5.03; Al -0.62 -2.64 4.32; Al -3.95 -1.48 -2.89; Al 0.27 4.75 -2.14; Al 2.27 3.39 3.63; Al 2.27 1.03 4.99; Cu -3.55 -4.53 0.38; Al -3.33 2.23 4.34; Al -3.98 1.02 -4.25; Cu -4.12 -0.21 4.36; Cu -1.86 0.95 -5.68; Al -3.31 -2.64 4.37; Al -1.97 -0.30 5.83; Cu 2.39 0.94 -5.64; Al -2.01 -5.16 2.96; Cu 2.40 4.62 -3.53; Cu 0.15 4.62 4.32; Al -2.62 -1.48 -5.65; Cu 0.16 0.96 6.39; Cu -1.83 -5.13 -3.58; Al 0.92 -1.48 6.39; Al 3.15 -1.52 -5.65; Al 2.96 5.81 -1.42; Al 0.25 2.21 -6.31; Al 0.26 4.55 -4.98; Al 0.26 -2.68 -6.30; Al -3.97 -3.84 -4.22; Cu -1.86 -3.93 -5.65; Al 3.15 3.36 -5.63; Al 0.92 3.39 6.39; Cu 0.15 -3.92 6.39; Al 4.22 5.84 2.09; Al 3.63 -1.46 6.43; Al -1.96 2.24 7.06; Cu -4.10 0.98 6.45; Al -1.97 -2.66 7.07; Cu -4.13 -6.31 2.11; Al -1.08 -0.33 -7.76; Al 1.59 -0.37 -7.71; Cu -4.11 -5.14 4.34; Al -1.98 -5.17 5.76; Al -3.97 -6.99 -0.25; Al -3.97 -6.39 -2.96; Al 2.27 5.94 4.99; Al 3.62 3.42 6.44; Al -3.99 0.83 -7.07; Al 2.28 0.91 7.82; Cu -1.89 2.13 -7.79; Cu 2.38 2.12 -7.71; Cu -1.85 -2.73 -7.73; Cu 2.37 5.79 -5.64; Al -0.63 -0.32 8.47; Cu 2.38 -2.78 -7.73; Cu -4.09 -3.89 6.44; Cu 0.15 2.17 8.48; Cu 0.15 -2.70 8.48; Al -2.62 -6.37 -5.66; Al 1.57 4.50 -7.70; Al -3.98 -4.04 -7.06; Al -3.30 -0.26 8.52; Al 0.23 2.07 -9.12; Al -1.09 -5.23 -7.74; Al -3.99 -1.53 -8.46; Al 2.28 -1.42 9.15; Al 0.28 -2.91 -9.14; Cu -4.08 2.21 8.52; Cu -4.08 -2.68 8.54; Al -0.64 -5.21 8.46; Al 2.28 5.80 7.83; Al 2.28 3.44 9.16; Al -2.65 0.76 -9.74; Al 2.99 0.82 -9.70; Al -1.95 2.03 9.84; Cu -1.90 -1.58 -9.97; Cu 2.39 -1.61 -9.89; Al -1.95 -2.74 9.87; Al 0.90 0.86 10.39; Al -3.31 -5.12 8.53; Al 0.19 -0.36 -10.48; Cu 2.39 3.27 -9.88; Cu -2.01 3.33 -9.99; Al -2.51 -4.02 -9.69; Cu 0.22 -1.54 10.71; Al 0.88 -4.05 10.38; Cu 0.22 3.30 10.75; Al -4.01 -6.36 -8.45; Al 3.75 1.05 10.64; Cu -4.06 -1.40 10.65; Al 0.17 4.43 -10.67; Al 3.09 5.61 -9.68; Cu 1.36 1.70 -11.51; Al -1.99 -0.43 11.56; Al -1.08 1.94 -11.76; Al -0.88 -2.94 -11.73; Al -3.96 -2.32 -11.23; Cu 1.64 -3.27 -11.60; Al 2.29 -0.82 11.92; Al -4.08 2.30 -11.30; Al -1.90 -5.19 11.28; Al 3.69 5.88 10.55; Al 2.39 4.00 11.92; Cu -3.94 -5.01 -11.32; Cu -4.06 -6.31 10.65"}, "run_times": ["relaxations with the learned potential PET-MAD, which propose the guest's sites, 3 runs (96 to 138 atoms): 108 to 446 s each on 16 vCPUs (AMD EPYC, Intel Xeon).", "r²SCAN relaxation, 23 runs (96 to 138 atoms): 92 to 1,063 s each on 8 vCPUs (AMD EPYC, AMD EPYC 9755, Intel Xeon).", "r²SCAN single point, with a search for lower electronic states, in the DFT code (96 atoms): 450 s on 8 vCPUs (AMD EPYC).", "r²SCAN single point, with a search for lower electronic states, in the DFT code, 10 runs (96 to 138 atoms): 177 to 785 s each on 16 vCPUs (AMD EPYC, Intel Xeon).", "PBEsol stresses of the perfect crystal, for its lattice, in the DFT code (6 atoms): 51 s on 16 vCPUs (AMD EPYC).", "PBEsol single point, with a search for lower electronic states, in the DFT code, 2 runs (96 atoms): 183 to 396 s each on 8 vCPUs (AMD EPYC, Intel Xeon).", "RPBE stresses of the perfect crystal, for its lattice, in the DFT code (6 atoms): 49 s on 16 vCPUs (AMD EPYC).", "RPBE single point, with a search for lower electronic states, in the DFT code, 2 runs (96 atoms): 182 to 271 s each on 8 vCPUs (AMD EPYC, Intel Xeon).", "r²SCAN relaxation, in which at least one calculation stopped for want of memory, 5 runs: 465 to 1,462 s each on 8 vCPUs (AMD EPYC 9755, Intel Xeon).", "r²SCAN relaxation, 9 runs (138 atoms): 170 to 909 s each on 16 vCPUs (AMD EPYC, Intel Xeon, Intel Xeon 6975P-C).", "PBEsol single point, with a search for lower electronic states, in the DFT code, 3 runs (138 atoms): 203 to 298 s each on 16 vCPUs (AMD EPYC, Intel Xeon, Intel Xeon 6975P-C).", "RPBE single point, with a search for lower electronic states, in the DFT code, 3 runs (138 atoms): 127 to 566 s each on 16 vCPUs (AMD EPYC, Intel Xeon 6975P-C, Intel Xeon Platinum 8375C).", "r²SCAN relaxation, 2 runs (138 atoms): 18 to 24 s each on one H100.", "r²SCAN single point, with a search for lower electronic states, in the DFT code, 4 runs (138 atoms): 32 to 62 s each on one H100.", "PBEsol single point, with a search for lower electronic states, in the DFT code, 4 runs (138 atoms): 21 to 23 s each on one H100.", "RPBE single point, with a search for lower electronic states, in the DFT code, 4 runs (138 atoms): 19 to 32 s each on one H100."]}